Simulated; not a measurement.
{"formula": "AgBSe2", "space_group": "C2/c", "property": "refractive index and optical absorption", "method": {"name": "r²SCAN+rVV10 by independent particles, moved to HSE06's gap, without excitons, local fields, phonons or spin–orbit coupling", "program": "dft", "known_error": "In our tests on 54 crystals with direct gaps over 1.2 eV, it missed the refractive index measured below the gap by 3% on average, while Abbe numbers were about a quarter too high, and absorption near the edge was often only half the measured."}, "notes": ["Local fields would lower the index and the absorption most for light polarised perpendicular to its layers. In our tests on four layered semiconductors, that index less the one within the layers was 0.2 to 0.6 too high, so a large birefringence may be half the real one, and a small one many times too small or of the wrong sign.", "The onsets share the error of HSE06's gap. In our tests on 80 compounds of Cu or Ag, HSE06 missed the measured gap by 0.35 eV on average, and was usually too narrow.", "Coordinates of k are in the reciprocal axes of the conventional cell.", "The remaining notes are on the crystal's structure and ground state.", "r²SCAN+rVV10 puts Cu's and Ag's filled d levels too high, so such a compound's gap is typically 0.6 to 1.1 eV too narrow, and can close."], "caution": "The crystal's structure or ground state is in some doubt; see the notes after the results.", "values": {"refractive_index_at_long_wavelengths": 2.73, "electronic_permittivity": 7.43, "refractive_index_at_589_nm": 3.01, "refractive_index_at_589_nm_by_polarisation": {"along b": 2.81, "along c": 3.02, "perpendicular to the bc plane": 3.2}, "birefringence_at_long_wavelengths": 0.263, "birefringence_at_589_nm": 0.388, "abbe_number": null, "onset_of_direct_absorption_at_1_per_μm_eV": 2.34, "onset_above_band_gap_eV": 0.41, "onset_of_direct_absorption_at_10_per_μm_eV": 2.82, "direct_absorption_at_589_nm_per_μm": 0, "efficiency_of_an_ideal_solar_cell_0.5_μm_thick_by_direct_absorption_percent": 12.5}, "structure": {"cell": {"a": 8.264, "b": 8.425, "c": 5.49, "beta": 124.55}, "sites": [["Ag", "4e", 0, 0.0447, 0.25], ["B", "4e", 0, 0.492, 0.25], ["Se", "8f", 0.16, 0.3693, 0.6454]], "relaxed_in": "r²SCAN+rVV10", "starting_structure": "a calculated one from the Alexandria database"}, "ground_state": {"method": "r²SCAN+rVV10", "program": "dft", "energy_above_hull_meV_per_atom": 86, "magnetic_order": "none"}, "notes_on_the_results": {"notes": ["Every transition is moved up by 0.58 eV, which makes the least direct gap 2.30 eV, as in HSE06. The band gap in HSE06 is 1.93 eV, and without phonons nothing is absorbed between the two.", "The transition across r²SCAN+rVV10's least direct gap, at a point near k = (0.56, 0, 0.2), is weak: its Kane energy 2|p|²/m is 0.31 eV, as a mean over polarisations. The first transition at that point whose mean Kane energy is 1 eV or more lies 2.25 eV higher.", "Some polarisation reaches 1 per μm at 2.30 eV, and at 2.67 eV all of them do, a spread of 0.36 eV. The first polarisation lies at 24° from c and the last along b, 90° apart.", "Up to 9 eV, the mean ε₂, smoothed, has a peak of 9.5 at 6.2 eV.", "The mean index rises by 0.3190 from 656 to 486 nm, for an Abbe number of 6.3, which doesn't count, since the crystal absorbs at or near those wavelengths.", "Sunlight (AM1.5G) offers 16.2 mA/cm² above the band gap of 1.93 eV, of which a film 500 nm thick on a mirror, with no reflection at its front, absorbs 8.4 by direct transitions. With only the radiative loss of a perfect absorber with that gap, a film's efficiency would be 12.5%. With so indirect a gap a real film also absorbs with a phonon's help, as silicon does, and could be far more efficient.", "The remaining notes are on the crystal's structure and ground state.", "The crystal's relaxation moved far from the starting structure.", "Another structure of this formula, one built by analogy with a form of CuBSe₂, in space group I-42d, lies 41 meV per atom below the crystal."]}, "run_times": {"this_property": ["HSE06 single point with band energies (8 atoms, 100 k-points, bands at 7 k-points): 24 s on 16 vCPUs (AMD EPYC).", "r²SCAN+rVV10 single point with independent-particle optics, 2 runs (8 atoms, 100 k-points): 22 s (1 k-point for the optics, 14 empty bands) and 8.4 min (31 empty bands) on 4 vCPUs (AMD EPYC).", "Together these used 42 vCPU-minutes."]}}